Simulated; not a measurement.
{"formula": "Hg2P3Br", "space_group": "Pbcn", "property": "elastic stiffness", "method": {"name": "r²SCAN, from the stresses under strains of about 1% with the atoms relaxed, at 0 K", "program": "dft", "known_error": "In our tests of r²SCAN on semiconductors and insulators without moments, the bulk modulus was typically 6% from the measured one (167 crystals), and the shear modulus 4%, mostly too high (57)."}, "notes": ["The constants are the independent ones, in Voigt's notation, with x along a and y in the plane of a and b.", "The first three moduli are a polycrystal's, as Hill's means of Reuss's and Voigt's bounds, and they give the sound speeds and the Debye temperature. The hydrostatic bulk modulus is a single crystal's, in the limit of zero pressure. The minimum conductivity is Cahill's estimate of what vibrations alone would carry in the same solid fully disordered, at high temperature, and isn't the crystal's.", "An elastically stable crystal can still have unstable vibrations.", "The values leave out spin–orbit coupling.", "The remaining notes are on the crystal's structure and ground state.", "The gap in r²SCAN is typically 20 to 30% too narrow, by our tests."], "caution": "The crystal's structure or ground state is in some doubt; see the notes after the results.", "structure": {"cell": {"a": 8.087, "b": 9.019, "c": 7.887}, "sites": [["Hg", "8d", 0.2158, 0.1724, 0.1065], ["P", "4c", 0, 0.3203, 0.25], ["P", "8d", 0.1128, 0.4833, 0.4232], ["Br", "4c", 0, 0.8862, 0.25]], "relaxed_in": "r²SCAN", "starting_structure": "a calculated one from the Materials Project"}, "values": {"bulk_modulus_GPa": 50.4, "shear_modulus_GPa": 22.7, "young_modulus_GPa": 59.1, "poisson_ratio": 0.3, "elastically_stable": true, "elastic_constants_GPa": {"C11": 80.6, "C12": 36.4, "C13": 42.9, "C22": 60.9, "C23": 37.5, "C33": 86.8, "C44": 19.2, "C55": 35.7, "C66": 25.8}, "density_g_per_cm3": 6.63, "hydrostatic_bulk_modulus_GPa": 49.4, "bulk_modulus_bounds_GPa": [49.4, 51.3], "shear_modulus_bounds_GPa": [21.8, 23.6], "universal_anisotropy_index": 0.45, "bulk_over_shear_modulus": 2.22, "young_moduli_along_x_y_z_GPa": [52.3, 39.3, 56.6], "linear_compressibilities_along_x_y_z_per_TPa": [5.33, 10.6, 4.32], "longitudinal_sound_speed_km_per_s": 3.49, "transverse_sound_speed_km_per_s": 1.85, "mean_sound_speed_km_per_s": 2.07, "debye_temperature_K": 213, "minimum_lattice_thermal_conductivity_W_per_m_K": 0.48}, "ground_state": {"method": "r²SCAN", "program": "dft", "energy_above_hull_meV_per_atom": 0, "magnetic_order": "none"}, "notes_on_the_results": {"notes": ["The remaining notes are on the crystal's structure and ground state.", "Learned potentials relaxed some other structures of this formula and put them higher, and DFT didn't calculate them, so one may still be lower."]}, "run_times": {"this_property": ["r²SCAN relaxation in a fixed cell for the elastic constants, 7 runs (24 atoms, 36 k-points): from 10 s (1 step) to 30 s (6 steps) on 16 vCPUs (AMD EPYC), summing to 2.7 min."]}}